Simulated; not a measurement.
{"formula": "Re2P", "space_group": "Pnma", "property": "relaxed structure and ground state", "method": {"name": "r²SCAN", "program": "dft", "spin_orbit_shift_from": {"band gap": "r²SCAN+SOC", "formation energy": "r²SCAN+SOC"}, "in_general": "The crystal is relaxed with density functional theory in a plane-wave PAW code, using r²SCAN, a meta-GGA functional, with spin. DFT starts from a learned potential's guess (PET-MAD or PET-OMat) where that lies near the starting structure, and from the starting structure too where the guess goes far. A few collinear magnetic orders are tried wherever a moment survives, and the relaxation keeps the starting symmetry unless such an order lowers it. All this is at 0 K, for perfectly ordered crystals, without zero-point energy, spin–orbit coupling, a Hubbard U or long-range dispersion forces."}, "structure": {"cell": {"a": 5.528, "b": 2.946, "c": 10.054}, "sites": [["Re", "4c", 0.1465, 0.25, 0.2131], ["Re", "4c", 0.1749, 0.25, 0.9354], ["P", "4c", 0.0987, 0.25, 0.602]], "relaxed_in": "r²SCAN", "starting_structure": "a measured one from the Crystallography Open Database", "before_relaxation": {"space_group": "Pnma", "cell": {"a": 5.54, "b": 2.939, "c": 10.04}, "sites": [["Re", "4c", 0.148, 0.25, 0.215], ["Re", "4c", 0.1705, 0.25, 0.9345], ["P", "4c", 0.105, 0.25, 0.61]]}}, "values": {"volume_Å3_per_atom": 13.64, "density_g_per_cm3": 16.37, "formation_energy_eV_per_atom": -0.308, "cohesive_energy_eV_per_atom": 6.46, "band_gap_eV": 0.0, "formation_energy_with_spin_orbit_eV_per_atom": -0.27, "band_gap_with_spin_orbit_eV": 0.0, "magnetic_order": "none"}, "measured": ["Measured at an unlisted temperature: a = 5.540 Å, b = 2.939 Å and c = 10.040 Å (Wyckoff, Crystal Structures, volume 1, 1963; COD 9009204). The relaxed volume is 0.2% larger. In the measured cell, the relaxed fractional coordinates put every atom within 0.09 Å of its measured place."], "notes_on_the_results": {"notes": ["Relaxed Re₂P: space group Pnma, 12 atoms in the primitive cell, 13.64 Å³ per atom, 16.37 g/cm³", "Neighbours: Re1 has 4 P (2 at 2.32 and 2 at 2.73 Å, the nearest two 79° apart) and 9 Re at 2.75 to 2.95 Å. Re2 has 3 P (1 at 2.37 and 2 at 2.56 Å) and 9 Re at 2.75 to 2.95 Å [1 more P at 3.21 Å]. P has 7 Re at 2.32 to 2.73 Å and 2 P at 2.75 Å.", "Formation energy: −0.308 eV per atom, from hcp Re (space group P6_3/mmc) and black P (space group Cmce; measured enthalpies usually start from red P or else from white P, which lies higher).", "Magnetism: no moments. No lower state came from starting with parallel spins.", "Band gap (r²SCAN): none, so it is a metal. The density of states at the Fermi level, averaged over about 0.1 eV, is 0.42 per eV per atom.", "In r²SCAN it is a metal with spin–orbit coupling and without it. The coupling raises the density of states at the Fermi level by 0.02 per eV per atom, to 0.44.", "In r²SCAN the coupling raises the formation energy by 0.038 eV per atom, to −0.270."]}, "run_times": {"this_calculation": ["r²SCAN single point, 5 runs (12 atoms): from 10 s (210 k-points, light settings) to 19 s (210 k-points, spin-polarised, light settings) on 4 vCPUs (AMD EPYC), summing to 74 s.", "r²SCAN relaxation (12 atoms, 240 k-points, 7 steps): 9 s on 16 vCPUs (AMD EPYC).", "r²SCAN single point with band energies (12 atoms, 270 k-points, bands at 255 k-points): 12 s on 16 vCPUs (AMD EPYC).", "r²SCAN single point with density of states (12 atoms, 150 k-points, 1,200-point k-mesh for the density of states): 10 s on 16 vCPUs (AMD EPYC).", "r²SCAN+SOC single point with density of states (12 atoms, 150 k-points, 1,200-point k-mesh for the density of states): 40 s on 16 vCPUs (AMD EPYC).", "Together these used 24 vCPU-minutes."]}}